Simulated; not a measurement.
{"formula": "GeSiF6", "space_group": "Fmmm", "property": "electric field gradients and quadrupole couplings", "method": {"name": "r²SCAN+rVV10", "program": "dft", "known_error": "In our tests on 74 crystals, 83 quadrupole couplings of various elements lay typically 10% from the measured ones, and within 25% four times in five, though small ones can be far off."}, "notes": ["The gradients are for atoms at rest. Vzz is the tensor's principal value of largest size. A coupling is the size of eQVzz/h, for the isotope's tabulated quadrupole moment Q (Stone, IAEA, INDC(NDS)-0833, 2021). A site's number counts its element's sites in the structure's order.", "The remaining notes are on the crystal's structure and ground state.", "The gap of a halide in r²SCAN+rVV10 is typically 25 to 35% too narrow, by our tests."], "caution": "Some of these results are doubtful; see the notes after them.", "values": {"sites": {"Ge": {"Vzz_1e21_V_per_m2": 4.23, "asymmetry": 0.91, "Vzz_axis": "along c", "isotope": "73Ge", "quadrupole_coupling_size_MHz": 20.1, "highest_NQR_line_MHz": 3.11}, "Si": {"Vzz_1e21_V_per_m2": 1.4, "asymmetry": 0.62}, "F1": {"Vzz_1e21_V_per_m2": 14.8, "asymmetry": 0.03}, "F2": {"Vzz_1e21_V_per_m2": 11.0, "asymmetry": 0.47}}}, "structure": {"cell": {"a": 6.348, "b": 7.787, "c": 10.04}, "sites": [["Ge", "4a", 0, 0, 0], ["Si", "4b", 0, 0, 0.5], ["F", "8h", 0, 0.2804, 0], ["F", "16n", 0.1901, 0, 0.3825]], "relaxed_in": "r²SCAN+rVV10", "starting_structure": "a calculated one from the Alexandria database"}, "ground_state": {"method": "r²SCAN+rVV10", "program": "dft", "energy_above_hull_meV_per_atom": 121, "magnetic_order": "none"}, "notes_on_the_results": {"notes": ["By Löwdin's projections, Ge's p orbital along the axis of Vzz holds 0.23 electrons, and the two across it 0.32 each on average. These counts move charge from anions to cations, so they compare only between sites with like neighbours, and to about 0.03 electron. In our tests an imbalance of under 0.2 electron followed the gradient poorly.", "Where the asymmetry is near 1, Vzz's sign and axis say little."]}, "run_times": {"this_property": ["r²SCAN+rVV10 single point with electric field gradients (8 atoms, 288 k-points): 10 s on 4 vCPUs (AMD EPYC).", "r²SCAN+rVV10 single point (8 atoms, 288 k-points): 9 s on 4 vCPUs (AMD EPYC).", "Together these used 76 vCPU-seconds."]}}